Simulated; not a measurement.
{"formula": "ZrTa2NbB4", "space_group": "Pmm2", "property": "relaxed structure and formation energy", "method": {"name": "r²SCAN", "program": "dft", "known_error": "On alloys and other crystals with few anions or none in our tests, it missed measured formation enthalpies by 0.05 eV per atom and volumes by 1.5% on average. Its competing phases and elements may have used any of our builds. Put on one zero, their energies agreed within 0.13 meV per atom in nine of ten, but about one magnetic run in fifty ended in another state."}, "notes": ["A learned potential took the relaxation's first steps, and DFT finished it. No distortion of lower symmetry was looked for, except any that an order of spins or orbitals brings, so the crystal may be unstable against one.", "The values with spin–orbit coupling rest on a further run, with no atom moved. All the others leave it out.", "The hull is built from a list of measured and predicted phases of these elements, in the same method. Most of those were relaxed by a learned potential and then loosely by DFT, which in a few left the potential's cell as it was.", "In our tests the cohesive energies of 22 transition metals missed by 0.4 eV per atom on average, and a compound carries its elements' errors in proportion.", "The states at the Fermi level are averaged over about 0.1 eV.", "A label such as Ta1 counts that element's sites, in the structure's order.", "The formation energy is relative to ω-Zr (lower in r²SCAN than its usual form), bcc Ta, bcc Nb and α-rhombohedral B.", "Our list of phases has no other structure of this formula, so none was compared."], "structure": {"cell": {"a": 3.174, "b": 3.329, "c": 8.94}, "sites": [["Zr", "1a", 0, 0, 0], ["Ta", "1c", 0.5, 0, 0.2963], ["Ta", "1d", 0.5, 0.5, 0.7829], ["Nb", "1b", 0, 0.5, 0.5011], ["B", "1a", 0, 0, 0.7008], ["B", "1b", 0, 0.5, 0.2126], ["B", "1c", 0.5, 0, 0.586], ["B", "1d", 0.5, 0.5, 0.104]], "relaxed_in": "r²SCAN", "before_relaxation": {"source": "a calculated one, made by putting other elements into a structure from the Materials Project or the Crystallography Open Database and relaxing it with the learned potential PET-OMat", "space_group": "Pmm2", "cell": {"a": 3.177, "b": 3.355, "c": 8.946}, "sites": [["Zr", "1a", 0, 0, 0], ["Ta", "1c", 0.5, 0, 0.2964], ["Ta", "1d", 0.5, 0.5, 0.7824], ["Nb", "1b", 0, 0.5, 0.5008], ["B", "1a", 0, 0, 0.7012], ["B", "1b", 0, 0.5, 0.2112], ["B", "1c", 0.5, 0, 0.5862], ["B", "1d", 0.5, 0.5, 0.1028]]}}, "values": {"formation_energy_eV_per_atom": -0.83, "energy_above_hull_meV_per_atom": 26, "cohesive_energy_eV_per_atom": 7.43, "band_gap_eV": 0.0, "states_at_fermi_level_per_eV_per_atom": 0.23, "unenhanced_sommerfeld_coefficient_mJ_per_K2_per_mol_of_atoms": 0.53, "density_g_per_cm3": 10.36, "volume_Å3_per_atom": 11.81, "magnetic_order": "none", "formation_energy_with_spin_orbit_eV_per_atom": -0.831, "band_gap_with_spin_orbit_eV": 0.0, "states_at_fermi_level_with_spin_orbit_per_eV_per_atom": 0.22, "dimensions_of_bonding": 3, "is_polar": true, "nearest_neighbours_Å": {"B–B": 1.86, "Ta–B": 2.39, "Nb–B": 2.42, "Zr–B": 2.48}, "neighbours": {"Zr": "7 B (4 at 2.48, 2 at 2.53 and 1 at 2.67 Å), 6 Ta (4 at 3.01 and 2 at 3.09 Å) and 4 Zr (2 at 3.17 and 2 at 3.33 Å)", "Ta1": "7 B (2 at 2.39, 4 at 2.42 and 1 at 2.59 Å), 4 Nb at 2.94 Å, 2 Zr at 3.09 Å and 4 Ta (2 at 3.17 and 2 at 3.33 Å)", "Ta2": "7 B (4 at 2.41, 2 at 2.42 and 1 at 2.87 Å), 2 Nb at 2.98 Å, 4 Zr at 3.01 Å and 4 Ta (2 at 3.17 and 2 at 3.33 Å)", "Nb": "7 B (4 at 2.42, 2 at 2.44 and 1 at 2.58 Å), 6 Ta (4 at 2.94 and 2 at 2.98 Å) and 4 Nb (2 at 3.17 and 2 at 3.33 Å)", "B1": "2 B at 1.89 Å (114° apart), 4 Ta at 2.41 Å, 2 Nb at 2.44 Å and 1 Zr at 2.67 Å", "B2": "2 B at 1.86 Å (117° apart), 4 Ta at 2.42 Å, 2 Zr at 2.53 Å and 1 Nb at 2.58 Å", "B3": "2 B at 1.89 Å (114° apart), 4 Nb at 2.42 Å and 3 Ta (2 at 2.42 and 1 at 2.59 Å)", "B4": "2 B at 1.86 Å (117° apart), 3 Ta (2 at 2.39 and 1 at 2.87 Å) and 4 Zr at 2.48 Å"}, "lowest_mixture_of_other_formulas": [{"formula": "TaB", "space_group": "Cmcm", "share_of_atoms": 0.5, "formation_energy_eV_per_atom": -0.884, "structure_is_from": "the Materials Project"}, {"formula": "ZrB2", "space_group": "P6/mmm", "share_of_atoms": 0.25, "formation_energy_eV_per_atom": -1.063, "structure_is_from": "the Materials Project"}, {"formula": "Nb3B2", "space_group": "P4/mbm", "share_of_atoms": 0.208, "formation_energy_eV_per_atom": -0.713, "structure_is_from": "the Materials Project"}, {"formula": "Zr", "share_of_atoms": 0.042}], "energy_above_that_mixture_meV_per_atom": 26}, "notes_on_the_results": {"notes": ["No lower state came from starting with parallel or opposed spins."]}, "run_times": {"relaxation_and_ground_state": ["r²SCAN single point, 11 runs (8 atoms): from 8 s (336 k-points, light settings) to 19 s (880 k-points) on 4 vCPUs (AMD EPYC), summing to 2.1 min.", "r²SCAN single point, 5 runs (16 atoms, spin-polarised, light settings): from 10 s to 16 s (both of those: 168 k-points) on 16 vCPUs (AMD EPYC), summing to 60 s.", "r²SCAN relaxation, 2 runs (8 atoms): 11 s (384 k-points, 6 steps) and 11 s (880 k-points, 4 steps) on 16 vCPUs (AMD EPYC).", "r²SCAN single point with band energies (8 atoms, 432 k-points, bands at 390 k-points): 11 s on 16 vCPUs (AMD EPYC).", "r²SCAN single point with density of states (8 atoms, 200 k-points, 1,600-point k-mesh for the density of states): 22 s on 4 vCPUs (AMD EPYC).", "r²SCAN+SOC single point with density of states (8 atoms, 200 k-points, 1,600-point k-mesh for the density of states): 20 s on 16 vCPUs (AMD EPYC).", "Together these used 40 vCPU-minutes."]}}